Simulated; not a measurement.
{"formula": "Ba3P2S8", "space_group": "P-3m1", "property": "relaxed structure and formation energy", "method": {"name": "r²SCAN+rVV10", "program": "dft", "known_error": "On compounds with a large volume per atom in our tests, it missed measured formation enthalpies by 0.06 eV per atom and volumes by 1.7% on average. Its competing phases and elements may have used any of our builds. Put on one zero, their energies agreed within 0.13 meV per atom in nine of ten, but about one magnetic run in fifty ended in another state."}, "notes": ["A learned potential took the relaxation's first steps, and DFT finished it. No distortion of lower symmetry was looked for, except any that an order of spins or orbitals brings, so the crystal may be unstable against one.", "The hull is built from a list of measured and predicted phases of these elements, in the same method. Most of those were relaxed by a learned potential and then loosely by DFT, which in a few left the potential's cell as it was.", "A label such as Ba1 counts that element's sites, in the structure's order.", "The formation energy is relative to bcc Ba, black P (measured enthalpies usually start from red P or else from white P, which lies higher) and orthorhombic S₈.", "The gap in r²SCAN+rVV10 is typically 20 to 30% too narrow, by our tests."], "values": {"formation_energy_eV_per_atom": -1.512, "energy_above_hull_meV_per_atom": 0, "cohesive_energy_eV_per_atom": 4.46, "band_gap_eV": 2.28, "gap_is_direct": true, "least_direct_gap_eV": 2.28, "density_g_per_cm3": 3.68, "volume_Å3_per_atom": 25.33, "magnetic_order": "none", "dimensions_of_bonding": 3, "is_polar": false, "nearest_neighbours_Å": {"P–S": 2.01, "Ba–S": 3.07}, "neighbours": {"Ba1": "12 S (6 at 3.30 and 6 at 3.83 Å)", "Ba2": "10 S (1 at 3.07, 6 at 3.35 and 3 at 3.38 Å)", "P": "4 S (1 at 2.01 and 3 at 2.04 Å)", "S1": "1 P at 2.01 Å and 4 Ba (1 at 3.07 and 3 at 3.83 Å)", "S2": "1 P at 2.04 Å and 4 Ba (1 at 3.30, 2 at 3.35 and 1 at 3.38 Å)"}, "shortest_distances_of_other_pairs_Å": {"Ba–P": 3.59}, "lowest_mixture_of_other_formulas": [{"formula": "Ba2P2S6", "space_group": "P2_1/c", "share_of_atoms": 0.769, "formation_energy_eV_per_atom": -1.402, "structure_is_from": "the Materials Project"}, {"formula": "BaS3", "space_group": "P-42_1m", "share_of_atoms": 0.154, "formation_energy_eV_per_atom": -1.321, "structure_is_from": "the Materials Project"}, {"formula": "BaS", "space_group": "Fm-3m", "share_of_atoms": 0.077, "formation_energy_eV_per_atom": -2.448, "structure_is_from": "the Materials Project"}], "energy_above_that_mixture_meV_per_atom": -41}, "structure": {"cell": {"a": 6.623, "c": 8.668}, "sites": [["Ba", "1a", 0, 0, 0], ["Ba", "2d", "1/3", "2/3", 0.3688], ["P", "2d", "1/3", "2/3", 0.7828], ["S", "2d", "1/3", "2/3", 0.0149], ["S", "6i", 0.1689, 0.8311, 0.692]], "relaxed_in": "r²SCAN+rVV10", "before_relaxation": {"source": "a calculated one from the Materials Project", "space_group": "P-3m1", "cell": {"a": 6.7, "c": 8.752}, "sites": [["Ba", "1a", 0, 0, 0], ["Ba", "2d", "1/3", "2/3", 0.3673], ["P", "2d", "1/3", "2/3", 0.7824], ["S", "2d", "1/3", "2/3", 0.0116], ["S", "6i", 0.1709, 0.8291, 0.6928]]}}, "notes_on_the_results": {"notes": ["Through its 12 S, Ba1 shares faces with 6 Ba, edges with 6 Ba and 6 P, and corners with 6 Ba. Through its 10 S, Ba2 shares faces with 6 Ba and 1 P, edges with 3 P, and corners with 9 Ba and 1 P. Through its 4 S, P shares a face with 1 Ba, edges with 6 Ba, and a corner with 1 Ba.", "Another structure of this formula, one from the Materials Project in space group P2_1/c, lies 5 meV per atom below the crystal, which counts as a tie, and has nearly the same volume.", "The relaxed crystal is itself among the listed phases, one from the Materials Project, and the Materials Project or the COD lists a sample in its space group.", "No moments survive from a start with parallel spins.", "The band gap is direct, at A. The valence bands are as high at Γ, to within 0.01 eV."]}, "run_times": {"relaxation_and_ground_state": ["r²SCAN+rVV10 single point, 2 runs (13 atoms): 8 s (36 k-points, spin-polarised) and 10 s (144 k-points) on 4 vCPUs (AMD EPYC).", "r²SCAN+rVV10 relaxation (13 atoms, 36 k-points, 7 steps): 10 s on 4 vCPUs (AMD EPYC).", "r²SCAN+rVV10 single point with band energies (13 atoms, 36 k-points, bands at 46 k-points): 5 s on 16 vCPUs (AMD EPYC).", "r²SCAN+rVV10 single point with band energies (13 atoms, 36 k-points, bands at 12 k-points): 7 s on 4 vCPUs (AMD EPYC).", "Together these used 3.7 vCPU-minutes."]}}